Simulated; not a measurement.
{"formula": "Pd7SnSb2As2", "space_group": "I4/mmm", "property": "electric field gradients and quadrupole couplings", "method": {"name": "r²SCAN", "program": "dft", "known_error": "In our tests on 74 crystals, 83 quadrupole couplings of various elements lay typically 10% from the measured ones, and within 25% four times in five, though small ones can be far off."}, "notes": ["The gradients are for atoms at rest. Vzz is the tensor's principal value of largest size. A coupling is the size of eQVzz/h, for the isotope's tabulated quadrupole moment Q (Stone, IAEA, INDC(NDS)-0833, 2021). A site's number counts its element's sites in the structure's order.", "Spin–orbit coupling is left out, which can move the gradients at and beside Sn and Sb. In our tests it moved some heavy elements' by next to nothing, and Bi's in Bi₂Se₃ by over half."], "caution": "Some of these results are doubtful; see the notes after them.", "values": {"sites": {"Pd1": {"Vzz_1e21_V_per_m2": null}, "Pd2": {"Vzz_1e21_V_per_m2": null}, "Pd3": {"Vzz_1e21_V_per_m2": null}, "Sn": {"Vzz_1e21_V_per_m2": 3.2, "asymmetry": 0.0}, "Sb": {"Vzz_1e21_V_per_m2": -8.22, "asymmetry": 0.0, "isotope": "121Sb", "quadrupole_coupling_size_MHz": 108, "highest_NQR_line_MHz": 32.4}, "As": {"Vzz_1e21_V_per_m2": -10.0, "asymmetry": 0.0, "Vzz_axis": "along c (towards a neighbouring Pd)", "isotope": "75As", "quadrupole_coupling_size_MHz": 75.5, "highest_NQR_line_MHz": 37.7}}}, "structure": {"cell": {"a": 3.907, "c": 30.433}, "sites": [["Pd", "2a", 0, 0, 0], ["Pd", "4e", 0, 0, 0.1986], ["Pd", "8g", 0, 0.5, 0.0691], ["Sn", "2b", 0, 0, 0.5], ["Sb", "4e", 0, 0, 0.2863], ["As", "4e", 0, 0, 0.1178]], "relaxed_in": "r²SCAN", "starting_structure": "a calculated one from the Alexandria database"}, "ground_state": {"method": "r²SCAN", "program": "dft", "energy_above_hull_meV_per_atom": 53, "magnetic_order": "none"}, "notes_on_the_results": {"notes": ["In 10²¹ V/m², Vzz comes out as −7.35 (asymmetry 0.00) at Pd1, −6.48 (asymmetry 0.00) at Pd2 and +4.09 (asymmetry 0.63) at Pd3. That isn't given as a value, since it's what is left of large parts that cancel, on which our codes have disagreed.", "By Löwdin's projections, As's p orbital along the axis of Vzz holds 1.26 electrons, and the two across it 1.11 each on average. These counts move charge from anions to cations, so they compare only between sites with like neighbours, and to about 0.03 electron. In our tests an imbalance of under 0.2 electron followed the gradient poorly.", "At Sn and Sb, a coarser mesh of k-points may change the gradient by up to a quarter, or by 0.04 × 10²¹ V/m² where it is small."]}, "run_times": {"this_property": ["r²SCAN single point with electric field gradients (12 atoms, 1,024 k-points): 18 s on 16 vCPUs (Intel Xeon).", "r²SCAN single point with electric field gradients (12 atoms, 400 k-points): 13 s on 4 vCPUs (AMD EPYC).", "r²SCAN single point (12 atoms, 400 k-points): 20 s on 4 vCPUs (AMD EPYC).", "Together these used 7.0 vCPU-minutes."]}}